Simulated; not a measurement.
{"formula": "Mg2PdIn", "space_group": "P6_3/mmc", "property": "relaxed structure and formation energy", "method": {"name": "r²SCAN", "program": "dft", "known_error": "On alloys and other crystals with few anions or none in our tests, it missed measured formation enthalpies by 0.05 eV per atom and volumes by 1.5% on average. Its competing phases and elements may have used any of our builds. Put on one zero, their energies agreed within 0.13 meV per atom in nine of ten, but about one magnetic run in fifty ended in another state."}, "notes": ["A learned potential took the relaxation's first steps, and DFT finished it. No distortion of lower symmetry was looked for, except any that an order of spins or orbitals brings, so the crystal may be unstable against one.", "The hull is built from a list of measured and predicted phases of these elements, in the same method. Most of those were relaxed by a learned potential and then loosely by DFT, which in a few left the potential's cell as it was.", "In our tests the cohesive energies of 22 transition metals missed by 0.4 eV per atom on average, and a compound carries its elements' errors in proportion.", "The states at the Fermi level are averaged over about 0.1 eV.", "The formation energy is relative to hcp Mg, fcc Pd (ferromagnetic in r²SCAN, unlike the real metal; the moments lower that metal by about 10 meV per Pd atom) and tetragonal In."], "values": {"formation_energy_eV_per_atom": -0.46, "energy_above_hull_meV_per_atom": 0, "cohesive_energy_eV_per_atom": 2.94, "band_gap_eV": 0.0, "states_at_fermi_level_per_eV_per_atom": 0.34, "unenhanced_sommerfeld_coefficient_mJ_per_K2_per_mol_of_atoms": 0.81, "density_g_per_cm3": 5.66, "volume_Å3_per_atom": 19.81, "magnetic_order": "none", "dimensions_of_bonding": 3, "is_polar": false, "nearest_neighbours_Å": {"Pd–In": 2.68, "Mg–Pd": 2.78}, "neighbours": {"Mg": "4 Pd (1 at 2.78 and 3 at 3.06 Å), 4 Mg (1 at 2.93 and 3 at 2.99 Å) and 3 In at 3.06 Å", "Pd": "3 In at 2.68 Å and 8 Mg (2 at 2.78 and 6 at 3.06 Å)", "In": "3 Pd at 2.68 Å and 6 Mg at 3.06 Å"}, "lowest_mixture_of_other_formulas": [{"formula": "Mg3Pd2In", "space_group": "P4/mmm", "share_of_atoms": 0.5, "formation_energy_eV_per_atom": -0.546, "structure_is_from": "Alexandria"}, {"formula": "Mg5Pd2In4", "space_group": "Pbam", "share_of_atoms": 0.393, "formation_energy_eV_per_atom": -0.38, "structure_is_from": "Alexandria"}, {"formula": "Mg6PdIn2", "space_group": "P-62m", "share_of_atoms": 0.107, "formation_energy_eV_per_atom": -0.283, "structure_is_from": "OQMD"}], "energy_above_that_mixture_meV_per_atom": -8}, "structure": {"cell": {"a": 4.645, "c": 8.48}, "sites": [["Mg", "4f", "1/3", "2/3", 0.5774], ["Pd", "2c", "1/3", "2/3", 0.25], ["In", "2b", 0, 0, 0.25]], "relaxed_in": "r²SCAN", "before_relaxation": {"source": "a calculated one from the Alexandria database", "space_group": "P6_3/mmc", "cell": {"a": 4.682, "c": 8.532}, "sites": [["Mg", "4f", "1/3", "2/3", 0.5762], ["Pd", "2c", "1/3", "2/3", 0.25], ["In", "2b", 0, 0, 0.25]]}}, "notes_on_the_results": {"notes": ["Another structure of this formula, one from Alexandria in space group P4/mmm, lies 1 meV per atom below the crystal, which counts as a tie, and its volume is about 4% smaller.", "No moments survive from a start with parallel spins."]}, "run_times": {"relaxation_and_ground_state": ["The learned potential PET-MAD, first guess at the structure, which DFT may not use (8 atoms): 16 s on 4 vCPUs (AMD EPYC).", "r²SCAN single point, 4 runs (8 atoms): from 7 s (75 k-points, spin-polarised) to 11 s (726 k-points) on 4 vCPUs (AMD EPYC), summing to 35 s.", "r²SCAN relaxation (8 atoms, 320 k-points, 5 steps): 12 s on 4 vCPUs (AMD EPYC).", "r²SCAN relaxation (8 atoms, 726 k-points, 4 steps): 9 s on 16 vCPUs (AMD EPYC).", "r²SCAN single point with band energies (8 atoms, 405 k-points, bands at 128 k-points): 16 s on 4 vCPUs (AMD EPYC).", "Together these used 7.7 vCPU-minutes."]}}